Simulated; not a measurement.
{"formula": "FeSnF6", "space_group": "C2/m", "property": "band gap", "method": {"name": "HSE06, without phonons or spin–orbit coupling, but for the values that name the coupling", "program": "dft", "known_error": "In our tests on 44 magnetic insulators of 3d metals, HSE06 missed the measured gap, mostly an edge of absorption, by 0.7 eV on average, and was usually too wide."}, "notes": ["Whether the gap is direct is judged in the zone of the magnetic cell, which is twice as large as the crystal's primitive cell and folds its bands.", "That is with the moments along c, and is only an estimate, since a magnet's band edges may be other states in the two methods.", "The remaining notes are on the crystal's structure and ground state.", "r²SCAN+U can choose the wrong magnetic order, or give one to a crystal that really has none.", "With a U, an order of the d orbitals can distort a crystal far more than it really does."], "caution": "The crystal's structure or ground state is in some doubt; see the notes after the results.", "structure": {"cell": {"a": 7.811, "b": 8.104, "c": 5.554, "beta": 134.5}, "sites": [["Fe", "2a", 0, 0, 0], ["Sn", "2b", 0, 0.5, 0], ["F", "4g", 0, 0.2579, 0], ["F", "4i", 0.1977, 0, 0.8913], ["F", "4i", 0.3131, 0, 0.5163]], "relaxed_in": "r²SCAN+U (U = 2.5 eV on Fe)", "starting_structure": "a calculated one from the Open Quantum Materials Database"}, "values": {"band_gap_eV": 2.47, "gap_type": "indirect", "least_direct_gap_eV": 2.53, "band_gap_with_spin_orbit_eV": 2.47, "sizes_of_the_largest_moments_within_atomic_spheres_μB": {"Fe": 3.47}}, "ground_state": {"method": "r²SCAN+U", "program": "dft", "energy_above_hull_meV_per_atom": 14, "band_gap_eV": 1.85, "band_gap_with_spin_orbit_eV": 1.85, "magnetic_order": "antiferromagnetic"}, "notes_on_the_results": {"notes": ["Spin–orbit coupling doesn't change the gap in r²SCAN+U on this structure, and so is taken not to change HSE06's.", "The remaining notes are on the crystal's structure and ground state.", "The crystal's relaxation began in space group Fm-3m with 8 atoms in the primitive cell, and didn't keep that symmetry.", "The crystal lies 14 meV per atom above another structure of this formula, one from the Materials Project in space group P-1."]}, "run_times": {"this_property": ["HSE06 single point with band energies (16 atoms, 30 k-points, bands at 5 k-points, spin-polarised): 46 s on 16 vCPUs (AMD EPYC)."]}}